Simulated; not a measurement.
{"material": "amorphous SiO₂/largely crystalline HfO₂ with an oxide layer of 50% Dy and 50% In, at 3.6×10¹⁴ cations/cm²", "family": "thinner and thicker dipole layers between amorphous silica and largely crystalline hafnia", "design": {"dopant": "Dy", "codopant": "In", "share": 50, "cations": 4}, "added_cations_1e14_per_cm2": {"Dy": 1.81, "In": 1.81}, "method": "Learned potentials made this structure. NEP89 quenched the two films, and PET-MAD relaxed them, and then, with every mass set to 25 u, melted the middle of the stack at 5000 K, held it at 3200 K for 4.5 ps, cooled it to 1400 K in 9 ps and then to 100 K, and relaxed it. r²SCAN in our DFT code at 500 eV (PAW, Γ point, dipole correction) then relaxed it for up to 12 steps, towards 0.12 eV/Å. Atoms tagged 0 stayed where the potentials put them, and those tagged 2 moved as one body. The undoped stacks' and crystalline oxides' values were calculated beforehand in our DFT code, with the same PAW files. A threshold shift is the vacuum step of a blank, which is the same stack with a layer of HfO₂, less this stack's. The learned potential is poor for open 4f shells, so it melted Y in place of Dy, and only the DFT relaxation tells the two apart. There Dy is trivalent, with its 4f electrons held in the core, so their levels are left out of the gap. The blank's layer has as many cations as this one. What HSE06 adds to the blank is taken from a blank with eight. No cell was tested for whether bonds still join the silica to the hafnia.", "check_against_measurements": "At this dose the method failed its check. With La, Al and Y, mean shifts from the blank were 0.165 V off, where predicting no shift gives 0.166, though the three came out in the measured order. From the stack with no layer, which wasn't the check's zero, they were 0.05 V off. The measured values were interpolated or scaled from other doses, and the other elements and quantities are unchecked at this one. Measured with Dy alone, in other stacks: about −0.25 V from a 1 nm cap, of which an unknown share reached the interface (Van Elshocht et al., Journal of Vacuum Science and Technology B 27, 209, 2009). No measured shift was compared for In.", "limits": "There is no silicon channel, gate metal or fixed charge, and the layer was put at the interface by hand. The potentials have no explicit long-range electrostatics. PET-MAD's energies favour large dipoles more than r²SCAN's do, so it probably exaggerates differences between layers. The slab's free faces can set its gap. The melt's height is fixed by an assumed volume for each oxide, which the added thickness mostly repeats.", "note": "This is one small glass. Its step scatters from glass to glass by 0.6 to 1.2 V, depending on the layer, so only the mean of many is a prediction. A state's shares are as our DFT code divides it among the atoms, and another division would give other shares.", "caution": "Some of these results are doubtful; see the notes after them.", "zero_of_the_shifts": "The blank only adds HfO₂ to HfO₂, which should shift nothing, yet its vacuum step lies 0.21 ± 0.05 V from that of the stack with no layer, for an unknown cause. So the zero of these shifts is unsure by about that much, and those from the blank were mostly more negative than the measured ones. This layer's mean shift is negative from the blank and positive from the stack with no layer, so the calculation doesn't show which way it moves a threshold.", "threshold_shift_of_all_cells_V": {"mean": -0.118, "standard_error": 0.064, "cells": 128, "mean_from_the_stack_with_no_layer": 0.095}, "r2SCAN": {"vacuum_step_hafnia_less_silica_eV": -0.673, "slab_gap_eV": 3.651, "highest_filled_state_shares": {"Si": 0.01, "O": 0.95, "Hf": 0.02, "In": 0.01, "Dy": 0.01}, "lowest_empty_state_shares": {"Si": 0.1, "O": 0.56, "Hf": 0.05, "In": 0.26, "Dy": 0.03}, "threshold_shift_V": -1.133, "largest_force_left_eV_per_angstrom": 0.335, "dopants": {"Dy": {"effective_coordination_number": 4.84, "oxygen_bond_angstrom": 2.233, "share_of_its_oxygens_on_Si": 0.44, "share_of_its_oxygens_on_Hf": 0.56}, "In": {"effective_coordination_number": 4.64, "oxygen_bond_angstrom": 2.112, "share_of_its_oxygens_on_Si": 0.6, "share_of_its_oxygens_on_Hf": 0.5}}, "Si_O_Si_bridges": 42, "oxygens_on_one_Si": 11, "O_O_bonds": 0}, "structure_from_the_learned_potentials": {"cell_angstrom": [10.5, 10.5, 27.0], "elements": "Si O O Si O O Si O O O O O O O O O O O Si Si O Si O O O O Si Si O O Si O O Si Si O Si O Si Si O O O O Si Si O O O O O O O Si Si O O O Si Si Si O O Si O O O Si O O O Si O Hf Hf O Hf O O O Hf O O Hf O O O O O O Hf Hf Hf O O O O Hf O Hf Hf O O Hf Hf O O Hf O Hf Hf O Hf O Hf O Hf O O O O O Hf O O Hf O O O Hf O O O O O O O O O O O Hf O Hf O O In In O Dy O O O Dy", "tags": "1101100101110010011011110110010001000101000001111001001000110110100010101112221221122122211212112222111212211222211211112211221211212112212211121111111111", "positions_angstrom": [[3.864, 8.162, 10.331], [3.633, 6.825, 9.466], [6.627, 9.704, 5.153], [0.553, 0.483, 11.132], [8.559, 6.379, 11.666], [6.718, 4.893, 7.347], [4.509, 2.993, 8.06], [5.87, 2.938, 8.92], [7.6, 8.615, 7.445], [9.413, 10.459, 13.959], [1.592, 6.04, 12.32], [6.938, 9.587, 9.83], [5.556, 5.339, 5.01], [1.045, 4.351, 5.671], [3.933, 9.58, 9.526], [8.348, 3.036, 8.01], [1.243, 9.675, 5.284], [7.659, 4.63, 9.902], [8.87, 7.647, 12.643], [0.204, 8.68, 6.061], [2.736, 8.263, 11.546], [6.488, 9.339, 11.372], [1.522, 0.106, 12.347], [10.258, 5.634, 16.171], [4.457, 6.346, 7.13], [5.669, 10.466, 12.172], [1.258, 7.358, 11.566], [7.862, 9.688, 6.23], [9.864, 2.401, 5.974], [1.818, 4.027, 10.596], [4.021, 10.445, 8.17], [7.293, 3.114, 5.562], [2.915, 6.08, 5.037], [1.365, 2.989, 9.561], [3.371, 5.82, 8.192], [4.822, 3.277, 6.481], [7.117, 3.914, 8.591], [0.275, 9.81, 10.085], [1.555, 5.878, 5.926], [7.23, 5.922, 10.803], [3.652, 4.265, 8.61], [3.831, 10.454, 5.049], [1.917, 5.953, 7.508], [3.85, 1.557, 8.259], [6.113, 4.17, 6.008], [9.174, 1.31, 13.135], [6.794, 7.012, 9.61], [10.474, 8.102, 12.357], [5.168, 8.266, 11.332], [1.891, 1.73, 5.902], [5.171, 9.845, 7.188], [7.704, 1.899, 13.301], [8.015, 0.734, 6.719], [0.844, 2.901, 6.407], [0.827, 2.284, 14.895], [9.223, 9.119, 5.552], [2.683, 10.059, 7.334], [0.941, 3.118, 8.02], [0.072, 8.507, 9.216], [7.57, 8.302, 9.018], [2.395, 0.167, 5.848], [0.971, 7.359, 9.947], [1.611, 0.888, 15.212], [8.362, 2.306, 6.54], [9.604, 1.091, 11.548], [4.749, 7.971, 5.131], [0.517, 7.113, 5.669], [4.431, 6.442, 5.515], [9.084, 7.971, 9.4], [0.293, 8.938, 7.668], [1.287, 1.508, 10.058], [5.069, 9.499, 5.589], [2.613, 6.13, 16.962], [5.84, 2.203, 17.832], [4.117, 9.134, 13.234], [3.504, 9.238, 20.171], [4.622, 7.49, 20.459], [5.987, 0.487, 21.932], [5.14, 5.694, 16.196], [3.503, 5.744, 20.171], [4.619, 0.489, 20.457], [10.436, 7.475, 18.224], [2.039, 0.752, 17.754], [7.285, 9.232, 21.56], [3.504, 2.241, 20.169], [5.187, 7.445, 18.276], [8.755, 5.736, 20.171], [6.031, 2.233, 19.973], [8.429, 0.483, 21.982], [4.279, 0.343, 14.329], [9.132, 7.488, 16.192], [2.037, 9.237, 21.564], [0.876, 5.57, 17.825], [3.18, 3.991, 21.983], [4.39, 2.312, 16.341], [7.584, 4.435, 14.788], [8.429, 3.981, 21.981], [4.619, 3.992, 20.457], [8.434, 7.485, 21.988], [7.282, 2.232, 21.558], [3.546, 0.304, 16.401], [7.205, 3.657, 17.564], [4.743, 4.103, 18.306], [2.034, 2.239, 21.559], [3.78, 7.487, 15.883], [0.738, 3.99, 21.933], [8.756, 9.232, 20.17], [0.872, 9.393, 17.811], [4.725, 3.444, 13.297], [9.873, 7.484, 20.463], [9.869, 3.984, 20.458], [0.785, 9.228, 19.98], [7.284, 5.734, 21.56], [10.088, 0.461, 18.356], [6.225, 9.412, 17.793], [3.186, 7.492, 21.99], [0.651, 2.18, 17.925], [4.948, 9.245, 16.269], [4.648, 0.456, 18.31], [2.609, 8.56, 14.413], [6.032, 9.231, 19.976], [5.992, 7.485, 21.933], [3.452, 4.274, 16.242], [1.971, 3.746, 17.553], [5.988, 3.988, 21.931], [2.034, 5.74, 21.563], [2.645, 8.915, 17.018], [0.781, 2.233, 19.975], [7.956, 6.005, 17.105], [8.686, 4.214, 16.312], [6.032, 5.735, 19.975], [10.24, 2.613, 16.106], [0.782, 5.733, 19.977], [10.031, 3.997, 18.36], [1.989, 3.421, 14.816], [3.18, 0.491, 21.982], [8.754, 2.232, 20.167], [7.815, 8.578, 17.1], [0.742, 7.484, 21.938], [0.738, 0.489, 21.933], [7.01, 0.732, 17.369], [6.158, 5.642, 17.895], [3.482, 5.505, 14.522], [9.87, 0.484, 20.458], [8.723, 7.383, 14.217], [5.053, 7.708, 14.13], [5.703, 1.677, 13.477], [0.787, 9.68, 14.151], [0.085, 8.902, 16.026], [5.818, 5.385, 13.925], [7.751, 8.758, 12.174], [10.41, 2.384, 13.567], [6.042, 5.639, 11.798], [2.65, 4.298, 12.883]]}, "structure_after_r2SCAN": {"cell_angstrom": [10.5, 10.5, 27.0], "elements": "Si O O Si O O Si O O O O O O O O O O O Si Si O Si O O O O Si Si O O Si O O Si Si O Si O Si Si O O O O Si Si O O O O O O O Si Si O O O Si Si Si O O Si O O O Si O O O Si O Hf Hf O Hf O O O Hf O O Hf O O O O O O Hf Hf Hf O O O O Hf O Hf Hf O O Hf Hf O O Hf O Hf Hf O Hf O Hf O Hf O O O O O Hf O O Hf O O O Hf O O O O O O O O O O O Hf O Hf O O In In O Dy O O O Dy", "tags": "1101100101110010011011110110010001000101000001111001001000110110100010101112221221122122211212112222111212211222211211112211221211212112212211121111111111", "positions_angstrom": [[3.681, 8.185, 10.341], [3.54, 6.832, 9.471], [6.627, 9.704, 5.153], [0.832, 0.744, 11.011], [8.576, 6.62, 11.596], [6.718, 4.893, 7.347], [4.509, 2.993, 8.06], [5.867, 2.948, 8.925], [7.6, 8.615, 7.445], [9.119, 10.857, 13.594], [1.108, 6.208, 12.407], [6.553, 9.76, 9.709], [5.556, 5.339, 5.01], [1.045, 4.351, 5.671], [3.79, 9.582, 9.507], [8.348, 3.036, 8.01], [1.243, 9.675, 5.284], [7.631, 4.725, 9.871], [8.666, 7.948, 12.54], [0.204, 8.68, 6.061], [2.507, 8.287, 11.501], [6.178, 9.497, 11.278], [1.64, 0.23, 12.294], [9.738, 6.085, 16.004], [4.457, 6.346, 7.13], [5.346, 10.669, 11.999], [0.972, 7.514, 11.576], [7.862, 9.688, 6.23], [9.864, 2.401, 5.974], [1.56, 4.604, 10.338], [4.021, 10.445, 8.17], [7.293, 3.114, 5.562], [2.915, 6.08, 5.037], [1.416, 3.312, 9.528], [3.371, 5.82, 8.192], [4.822, 3.277, 6.481], [7.117, 3.914, 8.591], [0.811, 10.173, 9.811], [1.555, 5.878, 5.926], [7.279, 6.072, 10.741], [3.652, 4.265, 8.61], [3.831, 10.454, 5.049], [1.917, 5.953, 7.508], [3.85, 1.557, 8.259], [6.113, 4.17, 6.008], [8.999, 1.634, 12.641], [7.004, 7.189, 9.555], [10.268, 8.472, 12.307], [4.965, 8.346, 11.331], [1.891, 1.73, 5.902], [5.171, 9.845, 7.188], [7.493, 2.136, 12.454], [8.015, 0.734, 6.719], [0.844, 2.901, 6.407], [0.34, 2.704, 14.669], [9.223, 9.119, 5.552], [2.683, 10.059, 7.334], [0.941, 3.118, 8.02], [0.06, 8.88, 9.248], [7.531, 8.616, 9.052], [2.395, 0.167, 5.848], [0.637, 7.552, 9.971], [1.174, 1.325, 14.941], [8.362, 2.306, 6.54], [9.818, 1.291, 11.222], [4.749, 7.971, 5.131], [0.517, 7.113, 5.669], [4.431, 6.442, 5.515], [9.004, 8.952, 9.588], [0.293, 8.938, 7.668], [1.72, 1.981, 10.335], [5.069, 9.499, 5.589], [2.083, 6.636, 16.639], [5.312, 2.737, 17.624], [3.703, 9.59, 13.138], [2.944, 9.766, 19.948], [4.061, 8.017, 20.237], [5.426, 1.014, 21.709], [4.617, 6.152, 16.004], [2.942, 6.271, 19.948], [4.059, 1.016, 20.234], [9.9, 7.975, 17.999], [1.516, 1.315, 17.464], [6.725, 9.76, 21.338], [2.944, 2.768, 19.946], [4.599, 7.956, 17.947], [8.194, 6.263, 19.949], [5.47, 2.76, 19.751], [7.869, 1.01, 21.759], [3.985, 0.859, 14.094], [8.685, 7.97, 16.105], [1.476, 9.764, 21.341], [0.394, 6.063, 17.607], [2.62, 4.518, 21.761], [3.877, 2.818, 16.134], [6.979, 4.478, 14.665], [7.869, 4.509, 21.758], [4.059, 4.519, 20.234], [7.874, 8.012, 21.765], [6.721, 2.759, 21.335], [3.064, 0.841, 16.12], [6.712, 4.206, 17.506], [4.207, 4.615, 18.09], [1.473, 2.766, 21.336], [3.481, 8.06, 15.942], [0.177, 4.517, 21.71], [8.196, 9.76, 19.948], [0.413, 9.942, 17.628], [4.422, 3.723, 12.742], [9.313, 8.012, 20.24], [9.309, 4.511, 20.235], [0.224, 9.755, 19.757], [6.724, 6.261, 21.338], [9.576, 0.984, 18.147], [5.786, 10.014, 17.611], [2.625, 8.019, 21.767], [0.121, 2.703, 17.711], [4.537, 9.868, 16.091], [4.15, 1.018, 18.109], [2.27, 9.111, 14.452], [5.472, 9.758, 19.753], [5.432, 8.012, 21.711], [2.944, 4.754, 16.04], [1.441, 4.268, 17.394], [5.427, 4.515, 21.709], [1.473, 6.267, 21.34], [2.226, 9.465, 16.982], [0.22, 2.76, 19.753], [7.354, 6.478, 16.696], [8.162, 4.651, 16.16], [5.471, 6.262, 19.752], [9.724, 3.034, 15.845], [0.222, 6.26, 19.755], [9.476, 4.502, 18.124], [1.487, 3.839, 14.684], [2.62, 1.018, 21.759], [8.193, 2.759, 19.945], [7.335, 9.051, 17.003], [0.182, 8.011, 21.716], [0.178, 1.016, 21.71], [6.548, 1.301, 17.178], [5.649, 6.118, 17.676], [3.211, 5.539, 14.177], [9.31, 1.011, 20.235], [8.422, 7.761, 14.101], [4.571, 8.114, 14.098], [5.507, 2.064, 13.004], [0.421, 10.018, 14.012], [-0.391, 9.425, 15.869], [5.37, 5.658, 13.717], [7.507, 8.976, 12.004], [10.083, 2.787, 13.239], [6.051, 5.897, 11.702], [2.254, 4.41, 12.665]]}, "notes_on_the_results": {"known_limit": "Where our DFT code holds a lanthanide's 4f shell in the core, it uses pslibrary's PAW files with an added f projector. That projector was set by agreement with VASP, so a repeat in VASP isn't wholly independent. "}, "run_times": ["melt and quench of 2 cells with the learned potential PET-MAD, 64 runs (154 atoms): 1,740 to 5,097 s each on 4 vCPUs (AMD EPYC, Intel Xeon).", "r²SCAN relaxation in our DFT code, 128 runs (154 atoms): 79 to 1,364 s each on 16 vCPUs (AMD EPYC, Intel Xeon).", "HSE06 single point in our DFT code, 4 runs (154 atoms): 399 to 471 s each on 16 vCPUs (AMD EPYC)."]}